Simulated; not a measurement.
{"material": "amorphous Al₄₃Si₃₉Y₁₈ oxide", "family": "silicate, aluminate and oxynitride glasses", "design": {"Al": 43, "Mg": 0, "Sr": 0, "La": 0, "Y": 18, "Sc": 0, "Ta": 0, "Ti": 0, "nitrogen": 0}, "nominal_atomic_percent": {"Al": 15.96, "Si": 14.47, "Y": 6.68, "O": 62.89}, "method": "A learned potential (a NEP fitted to r²SCAN) cooled 16 melts of about 400 atoms from 3626 K at 7 K/ps in LAMMPS. Anions were kept from pairing in the melts, and any percentage of N in the name is of the anions. The densities and neighbours are the potential's, at 300 K, over the 16 that stayed amorphous. The mean coordination counts the anions around a cation, which lie within 2.4 Å of Al, 2.1 Å of Si and 3 Å of Y. The neighbours are counted in the same way. The rest are means over small cells, which the potential quenched faster. r²SCAN in the DFT code relaxed the atoms without spin, in a cell whose volume the potential had set, and HSE06 was run on the result. A gap lies between a cell's highest filled and lowest empty levels at Γ, so tail and defect states count. The formation energy is from the elements' crystals and O₂ and N₂ molecules, with no correction. The quench is many orders of magnitude faster than any real melt's, and the glass has no hydrogen or pores, so a deposited film may be denser or lighter. This composition may crystallise or unmix when it is really melted.", "check_against_measurements": {"summary": "This method's density was compared with 56 measurements on bulk silicate, aluminate and oxynitride glasses, of which 23 were new after the potential's last refit. It was 4% low on average and 11% low at worst, in the only glass with Ta, and a change between two glasses was off by 3.7% (root mean square). Only one glass had Ti, and every one with nitrogen also had Mg, Sr, Sc, Y or La. The number density is the same quantity over the known mean mass, so it has the same errors. No deposited film was compared, and nor was any gap, formation energy or coordination number.", "properties": {"density": {"bar": "met", "least_change_taken_as_resolved": "8%"}, "number density": {"bar": "met", "least_change_taken_as_resolved": "8%"}}}, "density_g_per_cm3": {"mean": 3.075, "standard_error": 0.014}, "atoms_per_nm3": {"mean": 75.993, "standard_error": 0.34}, "mean_coordination": {"mean": 4.61, "standard_error": 0.012}, "formation_energy_ev_per_atom": {"mean": -3.164, "standard_error": 0.011}, "r2scan_gap_ev": {"mean": 4.749, "standard_error": 0.068}, "hse06_gap_ev": {"mean": 5.831, "standard_error": 0.071}, "each_glass_density_g_per_cm3": [3.1, 3.069, 3.051, 3.095, 3.092, 3.162, 3.127, 3.103, 3.013, 3.147, 3.072, 3.05, 3.092, 2.998, 3.08, 2.941], "neighbours": {"Al": {"O": {"number": 4.298, "distance_angstrom": 1.805}}, "Si": {"O": {"number": 4.008, "distance_angstrom": 1.633}}, "Y": {"O": {"number": 6.663, "distance_angstrom": 2.387}}}, "small_cells": {"asked": 6, "relaxed": 6, "with_hse06": 6, "whose_relaxation_ended_early": 0, "with_crystalline_order": 0}, "run_times": ["a learned potential's quench at 7 K/ps in LAMMPS, 4 melts to a run, 4 runs (396 to 399 atoms): 3,021 to 3,450 s each on 4 vCPUs (AMD EPYC, Intel Xeon).", "a learned potential's quench of 6 small cells in LAMMPS (81 atoms): 193 s on 4 vCPUs (AMD EPYC).", "r²SCAN relaxation, 6 runs (78 to 81 atoms): 30 to 88 s each on 16 vCPUs (Intel Xeon).", "r²SCAN single point, 6 runs (78 to 81 atoms): 8 to 12 s each on 16 vCPUs (AMD EPYC, Intel Xeon).", "HSE06 single point, 6 runs (78 to 81 atoms): 14 to 27 s each on 16 vCPUs (AMD EPYC, Intel Xeon)."]}